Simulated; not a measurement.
{"material": "PdSb on Ga₂AsP(001)", "family": "metallic compounds on III–V and II–VI semiconductors", "design": {"semiconductor": "Ga2AsP", "face": "(001)", "contact": "PdSb"}, "name": "PdSb on Ga₂AsP(001)", "semiconductor": "Ga2AsP", "semiconductor_face": "(001)", "contact": "PdSb", "contact_structure": "relaxed from COD 1538673", "contact_space_group": "P6_3/mmc", "spin": "none, so any magnetic order is left out", "terminating_element": null, "segregated_element": null, "method": "Periodic cells of alternating semiconductor and contact, each with two interfaces and its own orientation of the contact, which takes the strain. The learned potential PET-MAD chose each cell's endings and arrangement. Our DFT code then relaxed all but the semiconductor's middle in r²SCAN (PAW, 480 eV). A barrier joins r²SCAN's Fermi level to the bulk's HSE06 band edges through the electrostatic potential in that middle, with spin–orbit coupling in the valence edge. It and the interface energy are means of the cell's two interfaces. The interface energy is against the bulk semiconductor and the strained contact, whose strain energy is the learned potential's, at the chemical potentials given, which are in the middle of any range that is left free, and against the pure element for any added atoms. That with no reservoir has each cell at the potentials that favour it least, of those that the two crystals allow with the difference between the two mixed elements held as given. A relaxation has settled once its forces are under 0.12 eV/Å and the next step promises under 0.03 eV, or once they are under 0.35 eV/Å and two steps have gained under 0.03 eV.", "check_against_measurements": {"summary": "This method failed its comparison with measurements on such contacts. Against 47 published barriers of cleanly laid contacts on III–V crystals, nearly all pure metals and two on an antimony-covered face, it was 0.30 eV off (root mean square), and 0.19 eV too low on average. The difference between two contacts on one crystal was 0.22 eV off, which is worse than the 0.17 eV of predicting none, though the difference between two semiconductors under one metal did beat that. These compounds, the ordered alloys and interface energies are unchecked. So these values are this method's, and aren't known to be a real contact's.", "properties": {}}, "notes": ["arsenic's chemical potential is against its layers as r²SCAN relaxed them, which lie much further apart than in grey arsenic", "every interface is clean and at 0 K; the search lets the outer 3 to 4 Å of each crystal mix, which for a reactive metal can take up most or all of the contact, as that may be only 11 Å thick", "the search is short and can miss the lowest arrangement, and the barriers have no image lowering or band bending", "the k-mesh is shifted to leave out the zone's centre, so states at a band's very edge aren't sampled; a negative barrier means that the Fermi level lies in the band, and its size is rough", "VASP supplied the band edges' small steps from the k-mesh to the true extrema, and the spin–orbit shift", "the two mixed elements' chemical potentials differ as the energies of formation of GaAs and GaP do, or as nearly as the contact allows", "Ga₂AsP is an ordered crystal, which stands for the alloy with equal parts"], "caution": "Some of these results are doubtful; see the notes after them.", "electron_barrier_eV": 1.17, "hole_barrier_eV": 0.64, "hse06_band_gap_eV": 1.81, "interface_energy_J_per_m2": 0.77, "interface_energy_with_no_reservoir_J_per_m2": 1.17, "values_are": "means over the cells", "cells_without_a_result": 0, "barrier_standard_error_eV": 0.07, "barrier_standard_error_is": "from the 0.14 eV by which such a contact's cells usually scatter", "chemical_potentials_against_the_elements_eV": {"Ga": -0.44, "As": -0.44, "P": -0.59, "Pd": -0.44, "Sb": -0.44}, "cells": [{"contact_face": "(10-10)", "contact_strains_percent": [1.5, -1.5], "area_angstrom2": 92.7, "formula": "As30Ga61P24Pd41Sb32", "electron_barrier_eV": 1.14, "hole_barrier_eV": 0.67, "interface_energy_J_per_m2": 0.79, "k_mesh": [6, 2, 1], "largest_force_eV_per_angstrom": 0.077, "relaxation_settled": true, "thickest_mixed_layer_angstrom": 0.0, "contact_atoms": 73, "contact_atoms_over_3.6_angstrom_from_the_semiconductors": 48, "structure_from_the_learned_potential": {"lattice_angstrom": [[3.93, 3.931, 0.0], [-11.791, 11.792, 0.0], [1.463, -5.276, 42.47]], "species": ["Sb", "Sb", "Sb", "Sb", "Sb", "Sb", "Sb", "Sb", "Pd", "Pd", "Pd", "Pd", "Pd", "Pd", "Pd", "Pd", "Pd", "Ga", "Ga", "Ga", "Ga", "Ga", "Ga", "As", "As", "As", "As", "As", "As", "Ga", "Ga", "Ga", "Ga", "Ga", "Ga", "P", "P", "P", "P", "P", "P", "Ga", "Ga", "Ga", "Ga", "Ga", "Ga", "As", "As", "As", "As", "As", "As", "Ga", "Ga", "Ga", "Ga", "Ga", "Ga", "P", "P", "P", "P", "P", "P", "Ga", "Ga", "Ga", "Ga", "Ga", "Ga", "As", "As", "As", "As", "As", "As", "Ga", "Ga", "Ga", "Ga", "Ga", "Ga", "P", "P", "P", "P", "P", "P", "Ga", "Ga", "Ga", "Ga", "Ga", "Ga", "As", "As", "As", "As", "As", "As", "Ga", "Ga", "Ga", "Ga", "Ga", "Ga", "P", "P", "P", "P", "P", "P", "Ga", "Ga", "Ga", "Ga", "Ga", "Ga", "As", "As", "As", "As", "As", "As", "Ga", "Ga", "Ga", "Ga", "Ga", "Ga", "Ga", "Pd", "Pd", "Pd", "Pd", "Pd", "Pd", "Pd", "Pd", "Sb", "Sb", "Sb", "Sb", "Sb", "Sb", "Sb", "Sb", "Pd", "Pd", "Pd", "Pd", "Pd", "Pd", "Pd", "Pd", "Sb", "Sb", "Sb", "Sb", "Sb", "Sb", "Sb", "Sb", "Pd", "Pd", "Pd", "Pd", "Pd", "Pd", "Pd", "Pd", "Sb", "Sb", "Sb", "Sb", "Sb", "Sb", "Sb", "Sb", "Pd", "Pd", "Pd", "Pd", "Pd", "Pd", "Pd", "Pd"], "cartesian_positions_angstrom": [[-6.361, 10.067, -15.227], [-3.329, 6.885, -15.079], [-9.172, 13.096, -15.108], [-0.272, 4.259, -15.054], [0.24, 7.507, -13.982], [-5.987, 13.576, -13.907], [3.02, 4.7, -13.825], [-2.924, 10.554, -13.749], [-4.848, 8.454, -13.459], [-2.124, 8.101, -12.954], [-7.5, 9.167, -12.928], [-5.623, 11.191, -12.874], [-1.322, 3.21, -12.87], [-10.167, 12.07, -12.819], [-3.842, 5.86, -12.572], [0.66, 5.118, -12.585], [-8.372, 14.137, -12.511], [0.975, 2.697, -11.965], [-7.868, 11.579, -11.73], [-3.866, 8.024, -11.188], [-0.578, 7.84, -11.019], [-4.335, 11.824, -10.902], [-11.411, 11.728, -10.704], [0.031, 5.702, -10.044], [-7.854, 13.482, -9.761], [-7.898, 9.957, -9.727], [-3.944, 5.965, -9.765], [0.031, 2.076, -9.711], [-3.949, 9.84, -9.617], [-1.878, 5.834, -8.423], [1.866, 5.937, -8.394], [-9.799, 13.769, -8.271], [-5.915, 13.762, -8.262], [-5.955, 9.816, -8.248], [-5.868, 5.899, -8.241], [-5.899, 11.789, -6.932], [-9.832, 11.797, -6.934], [-1.946, 7.809, -6.994], [-5.903, 7.858, -6.926], [1.974, 3.97, -6.985], [-1.976, 3.932, -6.986], [-7.861, 7.862, -5.61], [-7.861, 11.792, -5.61], [-3.93, 3.931, -5.61], [-3.93, 7.862, -5.61], [0.0, 0.0, -5.61], [0.0, 3.931, -5.61], [-7.861, 9.827, -4.171], [-7.861, 13.758, -4.171], [-3.93, 5.896, -4.171], [-3.93, 9.827, -4.171], [0.0, 1.965, -4.171], [0.0, 5.896, -4.171], [-5.896, 13.758, -2.731], [-9.826, 13.758, -2.731], [-1.965, 9.827, -2.731], [-5.896, 9.827, -2.731], [1.965, 5.896, -2.731], [-1.965, 5.896, -2.731], [-5.896, 11.792, -1.39], [-9.826, 11.792, -1.39], [-1.965, 7.862, -1.39], [-5.896, 7.862, -1.39], [1.965, 3.931, -1.39], [-1.965, 3.931, -1.39], [-7.861, 7.862, -0.048], [-7.861, 11.792, -0.048], [-3.93, 3.931, -0.048], [-3.93, 7.862, -0.048], [0.0, 0.0, -0.048], [0.0, 3.931, -0.048], [-7.861, 9.827, 1.39], [-7.861, 13.758, 1.39], [-3.93, 5.896, 1.39], [-3.93, 9.827, 1.39], [0.0, 1.965, 1.39], [0.0, 5.896, 1.39], [-5.896, 13.758, 2.83], [-9.826, 13.758, 2.83], [-1.965, 9.827, 2.83], [-5.896, 9.827, 2.83], [1.965, 5.896, 2.83], [-1.965, 5.896, 2.83], [-5.896, 11.792, 4.172], [-9.826, 11.792, 4.172], [-1.965, 7.862, 4.172], [-5.896, 7.862, 4.172], [1.965, 3.931, 4.172], [-1.965, 3.931, 4.172], [-7.861, 7.862, 5.513], [-7.861, 11.792, 5.513], [-3.93, 3.931, 5.513], [-3.93, 7.862, 5.513], [0.0, 0.0, 5.513], [0.0, 3.931, 5.513], [-7.83, 9.823, 6.956], [-7.842, 13.752, 6.947], [-3.95, 5.898, 6.958], [-3.94, 9.829, 6.97], [0.006, 1.965, 6.932], [-0.03, 5.899, 6.947], [1.958, 5.899, 8.335], [-9.818, 13.756, 8.364], [-5.865, 13.744, 8.372], [-1.994, 5.913, 8.404], [-5.908, 5.9, 8.41], [-5.888, 9.822, 8.441], [1.972, 3.946, 9.681], [-9.804, 11.78, 9.689], [-1.978, 3.906, 9.697], [-2.028, 7.883, 9.773], [-5.871, 11.812, 9.773], [-5.893, 7.842, 9.807], [-11.773, 11.791, 11.013], [0.002, 3.916, 11.017], [-0.021, 7.851, 11.036], [-7.86, 11.835, 11.071], [-3.918, 11.767, 11.165], [-3.971, 7.879, 11.228], [0.17, 1.958, 12.46], [-0.141, 5.86, 12.466], [-8.175, 13.803, 12.532], [-3.586, 5.814, 12.563], [-7.736, 9.893, 12.551], [-4.045, 9.867, 12.787], [-9.918, 10.305, 13.454], [-1.82, 9.245, 13.538], [1.982, 5.79, 13.544], [1.55, 2.236, 14.588], [-1.295, 5.354, 14.661], [-7.281, 10.993, 14.832], [-4.356, 8.182, 15.002], [-3.813, 5.7, 15.2], [-7.696, 13.521, 15.179], [-4.84, 10.645, 15.402], [-1.939, 7.719, 15.564], [-9.69, 11.663, 15.545], [1.206, 4.584, 15.576], [-1.024, 2.965, 15.583], [-6.729, 8.638, 15.702], [0.489, 7.142, 16.584], [-5.323, 13.084, 16.55], [-0.299, 0.388, 16.558], [-2.342, 10.133, 16.653], [-2.957, 6.57, 17.812], [-8.622, 12.756, 17.782], [-5.683, 9.765, 17.868], [0.095, 3.77, 17.928], [-0.445, 6.214, 19.051], [-3.294, 9.121, 19.045], [-6.231, 12.198, 19.002], [2.6, 3.342, 18.955], [-2.39, 4.21, 18.996], [-5.312, 7.223, 19.031], [-8.198, 10.233, 18.943], [0.652, 1.341, 19.024], [2.067, 5.73, 20.199], [-0.893, 8.656, 20.244], [-3.788, 11.692, 20.191], [-6.705, 14.642, 20.17], [-1.38, 5.251, 21.424], [-4.303, 8.194, 21.43], [-7.238, 11.175, 21.363], [1.619, 2.346, 21.39], [-1.853, 7.698, 22.677], [-4.779, 10.685, 22.548], [-7.711, 13.631, 22.537], [1.084, 4.776, 22.622], [-3.816, 5.728, 22.605], [-6.773, 8.75, 22.602], [-9.679, 11.667, 22.574], [-0.868, 2.802, 22.562], [0.617, 7.208, 23.829], [-2.341, 10.204, 23.759], [-5.292, 13.138, 23.79], [3.584, 4.294, 23.737], [-2.853, 6.723, 25.032], [-5.786, 9.778, 24.963], [-8.698, 12.619, 24.94], [0.086, 3.777, 24.992], [-3.398, 9.259, 26.135], [-6.271, 12.219, 26.212], [2.663, 3.22, 26.083], [-0.382, 6.187, 26.254], [-5.329, 7.292, 26.136], [-8.206, 10.226, 26.204], [0.601, 1.36, 26.134], [-2.375, 4.261, 26.231]]}, "structure_relaxed_in_r2scan": {"lattice_angstrom": [[3.93, 3.931, 0.0], [-11.791, 11.792, 0.0], [1.466, -5.288, 42.38]], "species": ["Sb", "Sb", "Sb", "Sb", "Sb", "Sb", "Sb", "Sb", "Pd", "Pd", "Pd", "Pd", "Pd", "Pd", "Pd", "Pd", "Pd", "Ga", "Ga", "Ga", "Ga", "Ga", "Ga", "As", "As", "As", "As", "As", "As", "Ga", "Ga", "Ga", "Ga", "Ga", "Ga", "P", "P", "P", "P", "P", "P", "Ga", "Ga", "Ga", "Ga", "Ga", "Ga", "As", "As", "As", "As", "As", "As", "Ga", "Ga", "Ga", "Ga", "Ga", "Ga", "P", "P", "P", "P", "P", "P", "Ga", "Ga", "Ga", "Ga", "Ga", "Ga", "As", "As", "As", "As", "As", "As", "Ga", "Ga", "Ga", "Ga", "Ga", "Ga", "P", "P", "P", "P", "P", "P", "Ga", "Ga", "Ga", "Ga", "Ga", "Ga", "As", "As", "As", "As", "As", "As", "Ga", "Ga", "Ga", "Ga", "Ga", "Ga", "P", "P", "P", "P", "P", "P", "Ga", "Ga", "Ga", "Ga", "Ga", "Ga", "As", "As", "As", "As", "As", "As", "Ga", "Ga", "Ga", "Ga", "Ga", "Ga", "Ga", "Pd", "Pd", "Pd", "Pd", "Pd", "Pd", "Pd", "Pd", "Sb", "Sb", "Sb", "Sb", "Sb", "Sb", "Sb", "Sb", "Pd", "Pd", "Pd", "Pd", "Pd", "Pd", "Pd", "Pd", "Sb", "Sb", "Sb", "Sb", "Sb", "Sb", "Sb", "Sb", "Pd", "Pd", "Pd", "Pd", "Pd", "Pd", "Pd", "Pd", "Sb", "Sb", "Sb", "Sb", "Sb", "Sb", "Sb", "Sb", "Pd", "Pd", "Pd", "Pd", "Pd", "Pd", "Pd", "Pd"], "cartesian_positions_angstrom": [[-6.372, 10.051, -15.223], [-3.354, 6.885, -15.072], [-9.172, 13.1, -15.139], [-0.26, 4.274, -15.063], [0.242, 7.507, -13.935], [-6.026, 13.594, -13.934], [3.062, 4.79, -13.862], [-2.977, 10.59, -13.708], [-4.9, 8.438, -13.423], [-2.16, 8.083, -12.97], [-7.546, 9.24, -12.901], [-5.637, 11.216, -12.897], [-1.317, 3.276, -12.86], [-10.116, 12.064, -12.817], [-3.912, 5.874, -12.578], [0.713, 5.137, -12.607], [-8.426, 14.221, -12.646], [0.955, 2.708, -11.948], [-7.816, 11.669, -11.599], [-3.857, 8.008, -11.158], [-0.62, 7.849, -11.003], [-4.392, 11.82, -10.898], [-11.392, 11.67, -10.739], [0.015, 5.713, -10.049], [-7.834, 13.486, -9.69], [-7.908, 9.935, -9.712], [-3.94, 5.955, -9.751], [0.026, 2.008, -9.718], [-3.944, 9.844, -9.615], [-1.872, 5.834, -8.417], [1.852, 5.937, -8.404], [-9.82, 13.753, -8.262], [-5.903, 13.746, -8.227], [-5.954, 9.807, -8.252], [-5.867, 5.894, -8.236], [-5.892, 11.773, -6.918], [-9.83, 11.791, -6.917], [-1.947, 7.809, -6.986], [-5.901, 7.856, -6.923], [1.97, 3.971, -6.985], [-1.969, 3.927, -6.985], [-7.861, 7.862, -5.61], [-7.861, 11.792, -5.61], [-3.93, 3.931, -5.61], [-3.93, 7.862, -5.61], [0.0, 0.0, -5.61], [0.0, 3.931, -5.61], [-7.861, 9.827, -4.171], [-7.861, 13.758, -4.171], [-3.93, 5.896, -4.171], [-3.93, 9.827, -4.171], [0.0, 1.965, -4.171], [0.0, 5.896, -4.171], [-5.896, 13.758, -2.731], [-9.826, 13.758, -2.731], [-1.965, 9.827, -2.731], [-5.896, 9.827, -2.731], [1.965, 5.896, -2.731], [-1.965, 5.896, -2.731], [-5.896, 11.792, -1.39], [-9.826, 11.792, -1.39], [-1.965, 7.862, -1.39], [-5.896, 7.862, -1.39], [1.965, 3.931, -1.39], [-1.965, 3.931, -1.39], [-7.861, 7.862, -0.048], [-7.861, 11.792, -0.048], [-3.93, 3.931, -0.048], [-3.93, 7.862, -0.048], [0.0, 0.0, -0.048], [0.0, 3.931, -0.048], [-7.861, 9.827, 1.39], [-7.861, 13.758, 1.39], [-3.93, 5.896, 1.39], [-3.93, 9.827, 1.39], [0.0, 1.965, 1.39], [0.0, 5.896, 1.39], [-5.896, 13.758, 2.83], [-9.826, 13.758, 2.83], [-1.965, 9.827, 2.83], [-5.896, 9.827, 2.83], [1.965, 5.896, 2.83], [-1.965, 5.896, 2.83], [-5.896, 11.792, 4.172], [-9.826, 11.792, 4.172], [-1.965, 7.862, 4.172], [-5.896, 7.862, 4.172], [1.965, 3.931, 4.172], [-1.965, 3.931, 4.172], [-7.861, 7.862, 5.513], [-7.861, 11.792, 5.513], [-3.93, 3.931, 5.513], [-3.93, 7.862, 5.513], [0.0, 0.0, 5.513], [0.0, 3.931, 5.513], [-7.833, 9.823, 6.956], [-7.846, 13.753, 6.947], [-3.946, 5.897, 6.955], [-3.941, 9.83, 6.965], [0.005, 1.966, 6.934], [-0.026, 5.897, 6.944], [1.957, 5.893, 8.343], [-9.82, 13.757, 8.368], [-5.868, 13.744, 8.378], [-1.989, 5.901, 8.402], [-5.909, 5.898, 8.406], [-5.889, 9.825, 8.442], [1.965, 3.943, 9.686], [-9.807, 11.784, 9.687], [-1.982, 3.901, 9.698], [-2.017, 7.872, 9.746], [-5.874, 11.811, 9.776], [-5.893, 7.845, 9.793], [-11.775, 11.791, 11.008], [-0.006, 3.913, 11.026], [-0.029, 7.848, 11.031], [-7.87, 11.825, 11.076], [-3.916, 11.764, 11.153], [-3.954, 7.857, 11.19], [0.145, 1.947, 12.454], [-0.124, 5.871, 12.462], [-8.152, 13.814, 12.522], [-3.602, 5.803, 12.55], [-7.753, 9.883, 12.552], [-4.028, 9.829, 12.734], [-9.92, 10.328, 13.48], [-1.824, 9.277, 13.554], [1.979, 5.778, 13.586], [1.609, 2.255, 14.505], [-1.298, 5.367, 14.635], [-7.288, 10.95, 14.85], [-4.362, 8.245, 14.956], [-3.819, 5.74, 15.238], [-7.639, 13.474, 15.248], [-4.852, 10.692, 15.519], [-1.943, 7.749, 15.601], [-9.709, 11.689, 15.574], [1.226, 4.553, 15.609], [-1.059, 3.012, 15.604], [-6.705, 8.636, 15.781], [0.46, 7.117, 16.606], [-5.295, 13.129, 16.608], [-0.286, 0.438, 16.593], [-2.364, 10.139, 16.705], [-2.959, 6.585, 17.846], [-8.633, 12.753, 17.825], [-5.676, 9.764, 17.956], [0.087, 3.767, 17.958], [-0.443, 6.215, 19.083], [-3.276, 9.112, 19.082], [-6.252, 12.191, 19.044], [2.582, 3.366, 18.958], [-2.378, 4.209, 18.999], [-5.331, 7.242, 19.054], [-8.211, 10.218, 18.957], [0.666, 1.34, 19.062], [2.071, 5.736, 20.199], [-0.889, 8.645, 20.235], [-3.794, 11.699, 20.197], [-6.705, 14.654, 20.16], [-1.363, 5.263, 21.431], [-4.308, 8.176, 21.433], [-7.276, 11.129, 21.372], [1.638, 2.358, 21.398], [-1.846, 7.705, 22.672], [-4.786, 10.665, 22.512], [-7.711, 13.615, 22.474], [1.094, 4.785, 22.619], [-3.798, 5.717, 22.552], [-6.778, 8.725, 22.625], [-9.704, 11.669, 22.579], [-0.841, 2.8, 22.529], [0.645, 7.219, 23.796], [-2.338, 10.188, 23.706], [-5.321, 13.113, 23.746], [3.579, 4.294, 23.717], [-2.851, 6.698, 24.992], [-5.773, 9.784, 24.934], [-8.706, 12.622, 24.894], [0.071, 3.775, 24.956], [-3.401, 9.254, 26.087], [-6.278, 12.229, 26.13], [2.651, 3.216, 26.033], [-0.404, 6.215, 26.165], [-5.302, 7.246, 26.044], [-8.204, 10.225, 26.11], [0.586, 1.369, 26.121], [-2.355, 4.244, 26.207]]}}, {"contact_face": "(10-10)", "contact_strains_percent": [4.5, -4.3], "area_angstrom2": 92.7, "formula": "As24Ga54P24Pd42Sb32", "electron_barrier_eV": 1.09, "hole_barrier_eV": 0.72, "interface_energy_J_per_m2": 0.74, "k_mesh": [4, 2, 1], "largest_force_eV_per_angstrom": 0.065, "relaxation_settled": true, "thickest_mixed_layer_angstrom": 1.8, "contact_atoms": 74, "contact_atoms_over_3.6_angstrom_from_the_semiconductors": 48, "structure_from_the_learned_potential": {"lattice_angstrom": [[0.0, 7.861, 0.0], [-11.791, 0.0, 0.0], [3.149, 0.21, 39.466]], "species": ["Sb", "Sb", "Sb", "Sb", "Sb", "Sb", "Sb", "Sb", "Pd", "Pd", "Pd", "Pd", "Pd", "Pd", "Pd", "Pd", "Ga", "Ga", "Ga", "Ga", "Ga", "Ga", "As", "As", "As", "As", "As", "As", "Ga", "Ga", "Ga", "Ga", "Ga", "Ga", "P", "P", "P", "P", "P", "P", "Ga", "Ga", "Ga", "Ga", "Ga", "Ga", "As", "As", "As", "As", "As", "As", "Ga", "Ga", "Ga", "Ga", "Ga", "Ga", "P", "P", "P", "P", "P", "P", "Ga", "Ga", "Ga", "Ga", "Ga", "Ga", "As", "As", "As", "As", "As", "As", "Ga", "Ga", "Ga", "Ga", "Ga", "Ga", "P", "P", "P", "P", "P", "P", "Ga", "Ga", "Ga", "Ga", "Ga", "Ga", "As", "As", "As", "As", "As", "As", "Ga", "Ga", "Ga", "Ga", "Ga", "Ga", "P", "P", "P", "P", "P", "Pd", "P", "Ga", "Ga", "Ga", "Pd", "Ga", "Ga", "Pd", "Ga", "Pd", "Pd", "Pd", "Pd", "Pd", "Pd", "Pd", "Sb", "Sb", "Sb", "Sb", "Sb", "Sb", "Sb", "Sb", "Pd", "Pd", "Pd", "Pd", "Pd", "Pd", "Pd", "Pd", "Sb", "Sb", "Sb", "Sb", "Sb", "Sb", "Sb", "Sb", "Pd", "Pd", "Pd", "Pd", "Pd", "Pd", "Pd", "Pd", "Sb", "Sb", "Sb", "Sb", "Sb", "Sb", "Sb", "Sb", "Pd", "Pd", "Pd", "Pd", "Pd", "Pd", "Pd", "Pd"], "cartesian_positions_angstrom": [[-11.078, 6.316, -14.906], [-10.938, 2.322, -14.822], [-4.824, 2.388, -14.831], [-4.852, 6.241, -14.798], [-7.68, 1.182, -13.785], [-8.248, 4.993, -13.729], [-1.855, 4.18, -13.634], [-2.104, 0.245, -13.608], [-5.798, 4.171, -13.039], [-9.547, 7.364, -12.992], [-6.53, 6.967, -12.724], [-9.392, 2.918, -12.59], [-3.48, 2.31, -12.53], [-3.491, 6.004, -12.486], [-0.459, 6.203, -12.497], [-0.45, 2.077, -12.488], [-4.679, 0.222, -11.547], [-11.147, 4.135, -11.379], [-7.449, 3.836, -11.134], [-11.035, 0.156, -11.118], [-8.143, 7.748, -10.963], [-4.566, 4.072, -10.94], [-3.98, 1.967, -9.828], [-3.927, 6.127, -9.814], [-0.007, 2.123, -9.825], [-11.764, 5.985, -9.818], [-7.853, 1.916, -9.688], [-7.853, 5.763, -9.653], [-1.972, 1.931, -8.359], [-1.972, 5.877, -8.356], [-9.85, 2.003, -8.297], [-5.867, 5.92, -8.285], [-9.833, 5.873, -8.268], [-5.894, 1.941, -8.258], [-9.836, 7.873, -6.972], [-9.845, 3.929, -6.928], [-5.884, 7.855, -6.928], [-5.877, 3.934, -6.958], [-1.96, 7.843, -6.983], [-1.971, 3.911, -6.998], [-7.861, 7.862, -5.61], [-7.861, 3.931, -5.61], [-3.93, 7.862, -5.61], [-3.93, 3.931, -5.61], [0.0, 0.0, -5.61], [0.0, 3.931, -5.61], [-7.861, 1.965, -4.171], [-7.861, 5.896, -4.171], [-3.93, 1.965, -4.171], [-3.93, 5.896, -4.171], [-11.791, 1.965, -4.171], [-11.791, 5.896, -4.171], [-9.826, 1.965, -2.731], [-9.826, 5.896, -2.731], [-5.896, 1.965, -2.731], [-5.896, 5.896, -2.731], [-1.965, 1.965, -2.731], [-1.965, 5.896, -2.731], [-9.826, 7.862, -1.39], [-9.826, 3.931, -1.39], [-5.896, 7.862, -1.39], [-5.896, 3.931, -1.39], [-1.965, 7.862, -1.39], [-1.965, 3.931, -1.39], [-7.861, 7.862, -0.048], [-7.861, 3.931, -0.048], [-3.93, 7.862, -0.048], [-3.93, 3.931, -0.048], [0.0, 0.0, -0.048], [0.0, 3.931, -0.048], [-7.861, 1.965, 1.39], [-7.861, 5.896, 1.39], [-3.93, 1.965, 1.39], [-3.93, 5.896, 1.39], [-11.791, 1.965, 1.39], [-11.791, 5.896, 1.39], [-9.826, 1.965, 2.83], [-9.826, 5.896, 2.83], [-5.896, 1.965, 2.83], [-5.896, 5.896, 2.83], [-1.965, 1.965, 2.83], [-1.965, 5.896, 2.83], [-9.826, 7.862, 4.172], [-9.826, 3.931, 4.172], [-5.896, 7.862, 4.172], [-5.896, 3.931, 4.172], [-1.965, 7.862, 4.172], [-1.965, 3.931, 4.172], [-7.861, 7.862, 5.513], [-7.861, 3.931, 5.513], [-3.93, 7.862, 5.513], [-3.93, 3.931, 5.513], [0.0, 0.0, 5.513], [0.0, 3.931, 5.513], [-7.84, 1.968, 6.946], [-7.836, 5.901, 6.943], [-3.935, 1.966, 7.017], [-3.954, 5.893, 6.916], [-11.818, 1.968, 7.006], [-11.757, 5.881, 6.914], [-1.96, 6.003, 8.216], [-9.793, 1.925, 8.377], [-9.815, 5.925, 8.364], [-5.865, 5.977, 8.406], [-5.925, 1.905, 8.467], [-1.986, 1.874, 8.504], [-5.85, 3.964, 9.715], [-9.768, 3.909, 9.689], [-9.805, -0.014, 9.714], [-6.034, -0.027, 9.867], [-2.052, 7.745, 9.86], [-2.02, 5.445, 10.576], [-2.001, 3.078, 10.612], [-7.748, 4.714, 10.862], [-11.754, 0.228, 11.023], [-11.63, 4.312, 11.112], [-8.023, 7.286, 11.105], [-4.113, 0.19, 11.266], [-4.291, 4.445, 11.468], [-9.512, 3.346, 12.276], [-9.7, 5.935, 12.406], [-0.475, 2.251, 12.489], [-3.348, 2.291, 12.51], [-6.18, 2.969, 12.577], [-6.072, 6.24, 12.674], [-0.355, 6.244, 12.786], [-3.299, 6.278, 12.911], [-10.037, 0.487, 13.053], [-7.412, 0.7, 13.484], [-1.868, 0.419, 13.919], [-7.712, 4.566, 13.936], [-1.821, 4.263, 13.919], [-10.631, 2.572, 14.728], [-4.726, 2.515, 14.852], [-4.873, 6.447, 15.043], [-10.815, 6.522, 15.129], [-6.243, 4.431, 16.289], [-0.389, 4.369, 16.244], [-6.276, 0.646, 16.096], [-0.421, 0.648, 16.278], [-9.217, 4.583, 16.211], [-3.33, 4.503, 16.201], [-9.153, 0.613, 15.951], [-3.354, 0.517, 16.263], [-7.688, 6.525, 17.407], [-1.82, 6.436, 17.464], [-7.816, 2.525, 17.407], [-1.955, 2.528, 17.507], [-10.642, 4.517, 18.553], [-4.751, 4.515, 18.595], [-10.644, 0.605, 18.484], [-4.847, 0.587, 18.562], [-6.271, 2.572, 19.799], [-0.383, 2.581, 19.775], [-6.256, 6.465, 19.833], [-0.359, 6.472, 19.775], [-9.197, 2.512, 19.773], [-3.344, 2.519, 19.896], [-9.18, 6.544, 19.736], [-3.325, 6.52, 19.834], [-7.778, 4.522, 21.024], [-1.903, 4.535, 21.079], [-7.657, 0.596, 21.087], [-1.788, 0.584, 21.062], [-10.702, 2.546, 22.089], [-4.82, 2.591, 22.215], [-10.649, 6.486, 22.08], [-4.738, 6.523, 22.214], [-6.207, 0.61, 23.557], [-0.312, 0.565, 23.391], [-6.328, 4.579, 23.392], [-0.311, 4.528, 23.301], [-9.261, 0.616, 23.322], [-3.227, 0.64, 23.457], [-9.238, 4.463, 23.364], [-3.32, 4.555, 23.543]]}, "structure_relaxed_in_r2scan": {"lattice_angstrom": [[0.0, 7.861, 0.0], [-11.791, 0.0, 0.0], [3.169, 0.21, 39.455]], "species": ["Sb", "Sb", "Sb", "Sb", "Sb", "Sb", "Sb", "Sb", "Pd", "Pd", "Pd", "Pd", "Pd", "Pd", "Pd", "Pd", "Ga", "Ga", "Ga", "Ga", "Ga", "Ga", "As", "As", "As", "As", "As", "As", "Ga", "Ga", "Ga", "Ga", "Ga", "Ga", "P", "P", "P", "P", "P", "P", "Ga", "Ga", "Ga", "Ga", "Ga", "Ga", "As", "As", "As", "As", "As", "As", "Ga", "Ga", "Ga", "Ga", "Ga", "Ga", "P", "P", "P", "P", "P", "P", "Ga", "Ga", "Ga", "Ga", "Ga", "Ga", "As", "As", "As", "As", "As", "As", "Ga", "Ga", "Ga", "Ga", "Ga", "Ga", "P", "P", "P", "P", "P", "P", "Ga", "Ga", "Ga", "Ga", "Ga", "Ga", "As", "As", "As", "As", "As", "As", "Ga", "Ga", "Ga", "Ga", "Ga", "Ga", "P", "P", "P", "P", "P", "Pd", "P", "Ga", "Ga", "Ga", "Pd", "Ga", "Ga", "Pd", "Ga", "Pd", "Pd", "Pd", "Pd", "Pd", "Pd", "Pd", "Sb", "Sb", "Sb", "Sb", "Sb", "Sb", "Sb", "Sb", "Pd", "Pd", "Pd", "Pd", "Pd", "Pd", "Pd", "Pd", "Sb", "Sb", "Sb", "Sb", "Sb", "Sb", "Sb", "Sb", "Pd", "Pd", "Pd", "Pd", "Pd", "Pd", "Pd", "Pd", "Sb", "Sb", "Sb", "Sb", "Sb", "Sb", "Sb", "Sb", "Pd", "Pd", "Pd", "Pd", "Pd", "Pd", "Pd", "Pd"], "cartesian_positions_angstrom": [[-11.029, 6.307, -14.896], [-11.007, 2.333, -14.854], [-4.925, 2.393, -14.839], [-4.844, 6.242, -14.874], [-7.712, 1.126, -13.822], [-8.265, 4.959, -13.736], [-1.872, 4.187, -13.62], [-2.111, 0.254, -13.617], [-5.82, 4.173, -12.99], [-9.508, 7.295, -12.928], [-6.476, 6.949, -12.754], [-9.451, 2.912, -12.627], [-3.528, 2.306, -12.564], [-3.542, 6.012, -12.53], [-0.465, 6.212, -12.517], [-0.481, 2.083, -12.489], [-4.675, 0.201, -11.477], [-11.195, 4.123, -11.368], [-7.553, 3.838, -11.159], [-11.048, 0.164, -11.139], [-8.052, 7.75, -10.97], [-4.522, 4.072, -10.944], [-3.948, 1.971, -9.812], [-3.907, 6.127, -9.802], [0.0, 2.122, -9.823], [-11.768, 6.0, -9.814], [-7.828, 1.918, -9.676], [-7.853, 5.756, -9.634], [-1.954, 1.944, -8.344], [-1.955, 5.89, -8.344], [-9.84, 2.002, -8.306], [-5.854, 5.913, -8.286], [-9.84, 5.882, -8.268], [-5.87, 1.949, -8.255], [-9.835, 7.877, -6.966], [-9.843, 3.93, -6.931], [-5.883, 7.854, -6.927], [-5.875, 3.936, -6.95], [-1.957, 7.853, -6.975], [-1.97, 3.922, -6.988], [-7.861, 7.862, -5.61], [-7.861, 3.931, -5.61], [-3.93, 7.862, -5.61], [-3.93, 3.931, -5.61], [0.0, 0.0, -5.61], [0.0, 3.931, -5.61], [-7.861, 1.965, -4.171], [-7.861, 5.896, -4.171], [-3.93, 1.965, -4.171], [-3.93, 5.896, -4.171], [-11.791, 1.965, -4.171], [-11.791, 5.896, -4.171], [-9.826, 1.965, -2.731], [-9.826, 5.896, -2.731], [-5.896, 1.965, -2.731], [-5.896, 5.896, -2.731], [-1.965, 1.965, -2.731], [-1.965, 5.896, -2.731], [-9.826, 7.862, -1.39], [-9.826, 3.931, -1.39], [-5.896, 7.862, -1.39], [-5.896, 3.931, -1.39], [-1.965, 7.862, -1.39], [-1.965, 3.931, -1.39], [-7.861, 7.862, -0.048], [-7.861, 3.931, -0.048], [-3.93, 7.862, -0.048], [-3.93, 3.931, -0.048], [0.0, 0.0, -0.048], [0.0, 3.931, -0.048], [-7.861, 1.965, 1.39], [-7.861, 5.896, 1.39], [-3.93, 1.965, 1.39], [-3.93, 5.896, 1.39], [-11.791, 1.965, 1.39], [-11.791, 5.896, 1.39], [-9.826, 1.965, 2.83], [-9.826, 5.896, 2.83], [-5.896, 1.965, 2.83], [-5.896, 5.896, 2.83], [-1.965, 1.965, 2.83], [-1.965, 5.896, 2.83], [-9.826, 7.862, 4.172], [-9.826, 3.931, 4.172], [-5.896, 7.862, 4.172], [-5.896, 3.931, 4.172], [-1.965, 7.862, 4.172], [-1.965, 3.931, 4.172], [-7.861, 7.862, 5.513], [-7.861, 3.931, 5.513], [-3.93, 7.862, 5.513], [-3.93, 3.931, 5.513], [0.0, 0.0, 5.513], [0.0, 3.931, 5.513], [-7.843, 1.97, 6.937], [-7.84, 5.904, 6.951], [-3.935, 1.968, 7.012], [-3.956, 5.891, 6.923], [-11.823, 1.962, 6.997], [-11.772, 5.879, 6.926], [-1.974, 5.967, 8.26], [-9.799, 1.918, 8.367], [-9.82, 5.917, 8.375], [-5.871, 5.996, 8.417], [-5.929, 1.928, 8.458], [-1.985, 1.859, 8.504], [-5.855, 3.979, 9.713], [-9.758, 3.892, 9.68], [-9.833, -0.008, 9.711], [-6.03, 0.012, 9.849], [-2.08, 7.732, 9.858], [-1.994, 5.4, 10.621], [-1.966, 3.045, 10.604], [-7.767, 4.695, 10.876], [-11.792, 0.214, 10.997], [-11.573, 4.304, 11.143], [-8.011, 7.298, 11.104], [-4.115, 0.21, 11.237], [-4.303, 4.462, 11.475], [-9.445, 3.304, 12.357], [-9.687, 5.954, 12.374], [-0.46, 2.251, 12.461], [-3.361, 2.308, 12.501], [-6.214, 3.005, 12.597], [-6.033, 6.253, 12.681], [-0.324, 6.28, 12.778], [-3.278, 6.348, 12.895], [-9.998, 0.519, 13.041], [-7.387, 0.716, 13.506], [-1.823, 0.439, 13.948], [-7.716, 4.652, 13.98], [-1.849, 4.308, 13.918], [-10.646, 2.526, 14.772], [-4.746, 2.527, 14.847], [-4.839, 6.447, 15.064], [-10.784, 6.527, 15.13], [-6.249, 4.417, 16.316], [-0.368, 4.406, 16.221], [-6.287, 0.628, 16.099], [-0.408, 0.657, 16.309], [-9.207, 4.533, 16.245], [-3.327, 4.514, 16.228], [-9.178, 0.583, 16.058], [-3.34, 0.53, 16.246], [-7.683, 6.51, 17.417], [-1.821, 6.443, 17.468], [-7.798, 2.507, 17.424], [-1.948, 2.543, 17.491], [-10.677, 4.507, 18.552], [-4.745, 4.519, 18.62], [-10.642, 0.588, 18.516], [-4.866, 0.591, 18.541], [-6.276, 2.58, 19.806], [-0.382, 2.566, 19.755], [-6.243, 6.477, 19.846], [-0.364, 6.443, 19.796], [-9.206, 2.53, 19.772], [-3.34, 2.504, 19.86], [-9.181, 6.511, 19.741], [-3.322, 6.533, 19.835], [-7.788, 4.53, 21.021], [-1.918, 4.527, 21.062], [-7.687, 0.595, 21.056], [-1.757, 0.58, 21.034], [-10.674, 2.549, 22.092], [-4.787, 2.589, 22.21], [-10.672, 6.49, 22.091], [-4.785, 6.527, 22.215], [-6.234, 0.637, 23.493], [-0.304, 0.619, 23.376], [-6.314, 4.544, 23.361], [-0.319, 4.506, 23.268], [-9.246, 0.588, 23.305], [-3.248, 0.614, 23.39], [-9.249, 4.507, 23.35], [-3.324, 4.586, 23.502]]}}, {"contact_face": "(10-11)", "contact_strains_percent": [2.1, -3.4], "area_angstrom2": 108.1, "formula": "As35Ga69P28Pd39Sb40", "electron_barrier_eV": 1.28, "hole_barrier_eV": 0.53, "interface_energy_J_per_m2": 0.84, "rough_electron_barriers_at_the_semiconductors_upper_and_lower_faces_from_the_field_in_its_middle_eV": [1.34, 1.23], "k_mesh": [4, 2, 1], "largest_force_eV_per_angstrom": 0.052, "relaxation_settled": true, "thickest_mixed_layer_angstrom": 0.0, "contact_atoms": 79, "contact_atoms_over_3.6_angstrom_from_the_semiconductors": 53, "structure_from_the_learned_potential": {"lattice_angstrom": [[3.93, 7.861, 0.0], [-11.791, 3.931, 0.0], [-4.023, -1.447, 41.888]], "species": ["Pd", "Pd", "Pd", "Pd", "Sb", "Sb", "Sb", "Sb", "Pd", "Pd", "Pd", "Pd", "Sb", "Sb", "Sb", "Sb", "Pd", "Pd", "Pd", "Ga", "Ga", "Ga", "Ga", "Ga", "Ga", "As", "As", "As", "As", "As", "As", "As", "Ga", "Ga", "Ga", "Ga", "Ga", "Ga", "Ga", "P", "P", "P", "P", "P", "P", "P", "Ga", "Ga", "Ga", "Ga", "Ga", "Ga", "Ga", "As", "As", "As", "As", "As", "As", "As", "Ga", "Ga", "Ga", "Ga", "Ga", "Ga", "Ga", "P", "P", "P", "P", "P", "P", "P", "Ga", "Ga", "Ga", "Ga", "Ga", "Ga", "Ga", "As", "As", "As", "As", "As", "As", "As", "Ga", "Ga", "Ga", "Ga", "Ga", "Ga", "Ga", "P", "P", "P", "P", "P", "P", "P", "Ga", "Ga", "Ga", "Ga", "Ga", "Ga", "Ga", "As", "As", "As", "As", "As", "As", "As", "Ga", "Ga", "Ga", "Ga", "Ga", "Ga", "Ga", "P", "P", "P", "P", "P", "P", "P", "Ga", "Ga", "Ga", "Ga", "Ga", "Ga", "Ga", "As", "As", "As", "As", "As", "As", "As", "Ga", "Ga", "Ga", "Ga", "Ga", "Ga", "Ga", "Pd", "Sb", "Sb", "Sb", "Sb", "Pd", "Pd", "Pd", "Sb", "Sb", "Sb", "Sb", "Pd", "Pd", "Pd", "Pd", "Sb", "Sb", "Sb", "Pd", "Pd", "Pd", "Pd", "Sb", "Sb", "Sb", "Sb", "Sb", "Pd", "Pd", "Pd", "Pd", "Sb", "Sb", "Sb", "Sb", "Pd", "Pd", "Pd", "Pd", "Sb", "Sb", "Sb", "Sb", "Pd", "Pd", "Pd", "Pd", "Sb", "Sb", "Sb", "Sb", "Pd", "Pd", "Pd", "Pd", "Sb", "Sb", "Sb", "Sb"], "cartesian_positions_angstrom": [[-11.286, 4.239, -15.102], [-7.337, 5.173, -15.027], [-3.443, 6.228, -14.989], [0.641, 7.179, -14.928], [1.392, 4.774, -13.912], [-6.687, 9.71, -13.848], [-2.643, 3.926, -13.587], [-6.597, 2.952, -13.558], [-4.263, 8.541, -13.49], [-0.21, 2.624, -13.489], [-8.008, 7.469, -13.498], [-4.178, 1.718, -13.403], [-9.556, 5.252, -13.288], [-5.57, 6.163, -13.187], [-1.814, 7.434, -13.061], [2.285, 8.203, -12.992], [-0.688, 5.142, -12.277], [-5.144, 10.866, -12.038], [-4.724, 4.059, -11.604], [-11.374, 3.799, -11.158], [0.233, 8.053, -11.131], [-3.797, 7.89, -11.102], [-8.465, 7.768, -11.083], [0.841, 3.668, -11.044], [-7.115, 4.046, -10.866], [-3.981, 5.787, -9.895], [-4.024, 2.245, -9.893], [0.005, 5.922, -9.872], [-7.865, 9.734, -9.745], [0.037, 1.838, -9.701], [-3.958, 9.843, -9.687], [-7.81, 5.955, -9.594], [-1.985, 5.88, -8.413], [-2.034, 2.021, -8.386], [1.955, 5.913, -8.327], [-5.842, 1.969, -8.277], [-5.808, 5.949, -8.264], [-5.938, 9.78, -8.258], [-9.828, 5.815, -8.227], [-9.828, 3.871, -6.912], [1.959, 3.927, -6.967], [-5.887, 3.946, -6.951], [-5.876, 7.86, -6.903], [1.934, 7.896, -6.998], [-1.958, 3.952, -6.99], [-1.97, 7.836, -6.991], [-7.861, 3.931, -5.61], [-7.861, 7.862, -5.61], [-3.93, 3.931, -5.61], [-3.93, 7.862, -5.61], [0.0, 0.0, -5.61], [0.0, 3.931, -5.61], [0.0, 7.862, -5.61], [-7.861, 5.896, -4.171], [-7.861, 9.827, -4.171], [-3.93, 5.896, -4.171], [-3.93, 9.827, -4.171], [0.0, 1.965, -4.171], [0.0, 5.896, -4.171], [-3.93, 1.965, -4.171], [-9.826, 5.896, -2.731], [1.965, 5.896, -2.731], [-5.896, 5.896, -2.731], [-5.896, 9.827, -2.731], [-1.965, 1.965, -2.731], [-1.965, 5.896, -2.731], [-1.965, 9.827, -2.731], [-9.826, 3.931, -1.39], [1.965, 3.931, -1.39], [-5.896, 3.931, -1.39], [-5.896, 7.862, -1.39], [1.965, 7.862, -1.39], [-1.965, 3.931, -1.39], [-1.965, 7.862, -1.39], [-7.861, 3.931, -0.048], [-7.861, 7.862, -0.048], [-3.93, 3.931, -0.048], [-3.93, 7.862, -0.048], [0.0, 0.0, -0.048], [0.0, 3.931, -0.048], [0.0, 7.862, -0.048], [-7.861, 5.896, 1.39], [-7.861, 9.827, 1.39], [-3.93, 5.896, 1.39], [-3.93, 9.827, 1.39], [0.0, 1.965, 1.39], [0.0, 5.896, 1.39], [-3.93, 1.965, 1.39], [-9.826, 5.896, 2.83], [1.965, 5.896, 2.83], [-5.896, 5.896, 2.83], [-5.896, 9.827, 2.83], [-1.965, 1.965, 2.83], [-1.965, 5.896, 2.83], [-1.965, 9.827, 2.83], [-9.826, 3.931, 4.172], [1.965, 3.931, 4.172], [-5.896, 3.931, 4.172], [-5.896, 7.862, 4.172], [1.965, 7.862, 4.172], [-1.965, 3.931, 4.172], [-1.965, 7.862, 4.172], [-7.861, 3.931, 5.513], [-7.861, 7.862, 5.513], [-3.93, 3.931, 5.513], [-3.93, 7.862, 5.513], [0.0, 0.0, 5.513], [0.0, 3.931, 5.513], [0.0, 7.862, 5.513], [-7.85, 5.894, 6.935], [-7.858, 9.825, 6.954], [-3.937, 5.888, 6.949], [-3.93, 9.827, 6.953], [-0.006, 1.971, 6.947], [0.001, 5.888, 6.954], [-3.942, 1.974, 6.957], [-9.813, 5.909, 8.356], [-1.971, 5.882, 8.384], [-5.892, 9.816, 8.394], [-5.9, 5.878, 8.393], [-1.974, 1.99, 8.389], [1.969, 5.904, 8.394], [-5.907, 1.974, 8.409], [-1.972, 7.844, 9.699], [-9.758, 3.956, 9.703], [1.993, 7.888, 9.706], [-5.932, 7.832, 9.728], [1.944, 3.914, 9.732], [-2.009, 3.94, 9.778], [-5.903, 3.942, 9.792], [-11.712, 4.007, 10.993], [-3.947, 7.802, 11.024], [0.007, 7.888, 11.022], [-7.901, 7.815, 11.092], [-0.02, 3.925, 11.094], [-7.865, 3.959, 11.163], [-3.962, 3.939, 11.198], [-7.85, 9.889, 12.382], [-3.9, 9.739, 12.472], [0.076, 5.931, 12.464], [-0.098, 1.955, 12.547], [-4.003, 1.913, 12.571], [-3.933, 5.942, 12.626], [-7.884, 5.916, 12.708], [-5.918, 9.447, 13.754], [2.037, 6.677, 13.718], [-1.849, 6.474, 13.856], [-2.022, 9.025, 13.894], [-2.07, 1.287, 13.955], [-9.979, 6.223, 14.006], [-5.875, 6.146, 14.223], [-6.413, 8.145, 15.861], [-5.167, 3.855, 15.84], [-1.234, 4.733, 15.864], [-8.989, 9.435, 15.954], [-5.11, 10.712, 15.998], [-2.591, 2.453, 16.141], [1.331, 3.316, 16.186], [-2.582, 9.448, 16.296], [-0.225, 1.199, 16.484], [-0.2, 8.199, 16.588], [-3.998, 7.232, 16.591], [-8.036, 6.138, 16.585], [0.562, 5.773, 17.587], [-7.263, 10.628, 17.643], [-3.349, 4.813, 17.642], [-7.188, 3.855, 17.792], [-6.468, 8.286, 18.823], [-2.616, 2.468, 18.948], [1.312, 3.458, 18.963], [-0.093, 8.055, 19.3], [-4.017, 7.086, 19.302], [-0.147, 1.186, 19.212], [-8.001, 6.102, 19.29], [-2.568, 9.345, 19.046], [2.366, 6.746, 19.443], [-1.552, 5.779, 19.47], [-9.448, 3.814, 19.506], [-5.455, 4.828, 19.568], [-0.799, 3.468, 20.777], [-4.735, 2.499, 20.831], [-8.642, 8.39, 20.752], [-4.752, 9.37, 20.793], [-0.019, 8.015, 22.057], [-3.96, 7.035, 22.058], [0.002, 1.123, 21.999], [-7.857, 6.058, 22.041], [-1.488, 5.769, 22.281], [-5.4, 4.765, 22.396], [2.471, 6.724, 22.267], [-9.324, 3.776, 22.321], [1.001, 4.474, 22.541], [-2.918, 3.487, 22.555], [-6.858, 9.368, 22.579], [-6.874, 2.523, 22.653], [-2.128, 1.13, 23.807], [-2.188, 8.057, 23.844], [-9.972, 6.067, 23.81], [-6.065, 7.067, 23.869], [-1.407, 5.71, 25.043], [-5.288, 4.772, 25.187], [2.568, 6.657, 25.066], [-9.204, 3.732, 25.111], [-2.846, 3.44, 25.277], [-6.716, 2.453, 25.495], [1.07, 4.422, 25.292], [-6.721, 9.328, 25.368], [-0.324, 2.115, 25.57], [-0.347, 9.045, 25.626], [-8.243, 7.114, 25.646], [-4.254, 8.039, 25.724]]}, "structure_relaxed_in_r2scan": {"lattice_angstrom": [[3.93, 7.861, 0.0], [-11.791, 3.931, 0.0], [-3.974, -1.455, 41.828]], "species": ["Pd", "Pd", "Pd", "Pd", "Sb", "Sb", "Sb", "Sb", "Pd", "Pd", "Pd", "Pd", "Sb", "Sb", "Sb", "Sb", "Pd", "Pd", "Pd", "Ga", "Ga", "Ga", "Ga", "Ga", "Ga", "As", "As", "As", "As", "As", "As", "As", "Ga", "Ga", "Ga", "Ga", "Ga", "Ga", "Ga", "P", "P", "P", "P", "P", "P", "P", "Ga", "Ga", "Ga", "Ga", "Ga", "Ga", "Ga", "As", "As", "As", "As", "As", "As", "As", "Ga", "Ga", "Ga", "Ga", "Ga", "Ga", "Ga", "P", "P", "P", "P", "P", "P", "P", "Ga", "Ga", "Ga", "Ga", "Ga", "Ga", "Ga", "As", "As", "As", "As", "As", "As", "As", "Ga", "Ga", "Ga", "Ga", "Ga", "Ga", "Ga", "P", "P", "P", "P", "P", "P", "P", "Ga", "Ga", "Ga", "Ga", "Ga", "Ga", "Ga", "As", "As", "As", "As", "As", "As", "As", "Ga", "Ga", "Ga", "Ga", "Ga", "Ga", "Ga", "P", "P", "P", "P", "P", "P", "P", "Ga", "Ga", "Ga", "Ga", "Ga", "Ga", "Ga", "As", "As", "As", "As", "As", "As", "As", "Ga", "Ga", "Ga", "Ga", "Ga", "Ga", "Ga", "Pd", "Sb", "Sb", "Sb", "Sb", "Pd", "Pd", "Pd", "Sb", "Sb", "Sb", "Sb", "Pd", "Pd", "Pd", "Pd", "Sb", "Sb", "Sb", "Pd", "Pd", "Pd", "Pd", "Sb", "Sb", "Sb", "Sb", "Sb", "Pd", "Pd", "Pd", "Pd", "Sb", "Sb", "Sb", "Sb", "Pd", "Pd", "Pd", "Pd", "Sb", "Sb", "Sb", "Sb", "Pd", "Pd", "Pd", "Pd", "Sb", "Sb", "Sb", "Sb", "Pd", "Pd", "Pd", "Pd", "Sb", "Sb", "Sb", "Sb"], "cartesian_positions_angstrom": [[-11.309, 4.252, -15.086], [-7.357, 5.184, -15.02], [-3.47, 6.247, -14.97], [0.583, 7.192, -14.885], [1.416, 4.818, -13.881], [-6.68, 9.727, -13.84], [-2.629, 3.943, -13.578], [-6.618, 2.968, -13.549], [-4.259, 8.538, -13.467], [-0.21, 2.648, -13.518], [-7.997, 7.488, -13.535], [-4.18, 1.754, -13.452], [-9.552, 5.296, -13.312], [-5.596, 6.168, -13.183], [-1.781, 7.436, -13.117], [2.295, 8.217, -12.999], [-0.684, 5.151, -12.277], [-5.158, 10.91, -12.074], [-4.739, 4.071, -11.595], [-11.38, 3.758, -11.143], [0.23, 8.07, -11.123], [-3.829, 7.9, -11.099], [-8.484, 7.758, -11.094], [0.826, 3.668, -11.014], [-7.139, 4.027, -10.848], [-3.979, 5.792, -9.896], [-4.02, 2.244, -9.864], [-0.001, 5.927, -9.864], [-7.863, 9.706, -9.722], [0.032, 1.811, -9.695], [-3.94, 9.836, -9.664], [-7.814, 5.949, -9.591], [-1.99, 5.882, -8.406], [-2.034, 2.017, -8.372], [1.946, 5.909, -8.313], [-5.831, 1.96, -8.254], [-5.807, 5.948, -8.262], [-5.93, 9.782, -8.252], [-9.83, 5.816, -8.217], [-9.828, 3.873, -6.909], [1.959, 3.924, -6.959], [-5.886, 3.948, -6.945], [-5.875, 7.86, -6.905], [1.939, 7.894, -6.99], [-1.955, 3.952, -6.984], [-1.971, 7.828, -6.978], [-7.861, 3.931, -5.61], [-7.861, 7.862, -5.61], [-3.93, 3.931, -5.61], [-3.93, 7.862, -5.61], [0.0, 0.0, -5.61], [0.0, 3.931, -5.61], [0.0, 7.862, -5.61], [-7.861, 5.896, -4.171], [-7.861, 9.827, -4.171], [-3.93, 5.896, -4.171], [-3.93, 9.827, -4.171], [0.0, 1.965, -4.171], [0.0, 5.896, -4.171], [-3.93, 1.965, -4.171], [-9.826, 5.896, -2.731], [1.965, 5.896, -2.731], [-5.896, 5.896, -2.731], [-5.896, 9.827, -2.731], [-1.965, 1.965, -2.731], [-1.965, 5.896, -2.731], [-1.965, 9.827, -2.731], [-9.826, 3.931, -1.39], [1.965, 3.931, -1.39], [-5.896, 3.931, -1.39], [-5.896, 7.862, -1.39], [1.965, 7.862, -1.39], [-1.965, 3.931, -1.39], [-1.965, 7.862, -1.39], [-7.861, 3.931, -0.048], [-7.861, 7.862, -0.048], [-3.93, 3.931, -0.048], [-3.93, 7.862, -0.048], [0.0, 0.0, -0.048], [0.0, 3.931, -0.048], [0.0, 7.862, -0.048], [-7.861, 5.896, 1.39], [-7.861, 9.827, 1.39], [-3.93, 5.896, 1.39], [-3.93, 9.827, 1.39], [0.0, 1.965, 1.39], [0.0, 5.896, 1.39], [-3.93, 1.965, 1.39], [-9.826, 5.896, 2.83], [1.965, 5.896, 2.83], [-5.896, 5.896, 2.83], [-5.896, 9.827, 2.83], [-1.965, 1.965, 2.83], [-1.965, 5.896, 2.83], [-1.965, 9.827, 2.83], [-9.826, 3.931, 4.172], [1.965, 3.931, 4.172], [-5.896, 3.931, 4.172], [-5.896, 7.862, 4.172], [1.965, 7.862, 4.172], [-1.965, 3.931, 4.172], [-1.965, 7.862, 4.172], [-7.861, 3.931, 5.513], [-7.861, 7.862, 5.513], [-3.93, 3.931, 5.513], [-3.93, 7.862, 5.513], [0.0, 0.0, 5.513], [0.0, 3.931, 5.513], [0.0, 7.862, 5.513], [-7.852, 5.896, 6.936], [-7.859, 9.828, 6.957], [-3.939, 5.89, 6.952], [-3.932, 9.827, 6.955], [-0.008, 1.971, 6.952], [0.001, 5.89, 6.956], [-3.945, 1.973, 6.96], [-9.813, 5.91, 8.362], [-1.973, 5.882, 8.389], [-5.894, 9.818, 8.399], [-5.906, 5.872, 8.396], [-1.977, 1.993, 8.396], [1.968, 5.905, 8.4], [-5.912, 1.974, 8.416], [-1.97, 7.844, 9.708], [-9.763, 3.959, 9.711], [1.991, 7.891, 9.713], [-5.936, 7.833, 9.724], [1.943, 3.916, 9.73], [-2.012, 3.943, 9.779], [-5.911, 3.937, 9.794], [-11.714, 3.996, 11.002], [-3.956, 7.801, 11.021], [0.009, 7.884, 11.034], [-7.902, 7.826, 11.086], [-0.025, 3.93, 11.08], [-7.868, 3.951, 11.168], [-3.971, 3.934, 11.187], [-7.86, 9.884, 12.401], [-3.908, 9.735, 12.482], [0.07, 5.913, 12.474], [-0.099, 1.969, 12.541], [-4.008, 1.922, 12.582], [-3.977, 5.93, 12.614], [-7.892, 5.933, 12.699], [-5.93, 9.422, 13.768], [2.024, 6.698, 13.732], [-1.892, 6.463, 13.82], [-2.026, 8.995, 13.904], [-2.057, 1.315, 13.952], [-9.983, 6.312, 13.982], [-5.908, 6.176, 14.234], [-6.393, 8.182, 15.933], [-5.2, 3.893, 15.856], [-1.262, 4.758, 15.877], [-9.018, 9.437, 15.99], [-5.11, 10.742, 15.987], [-2.595, 2.463, 16.2], [1.315, 3.295, 16.224], [-2.582, 9.46, 16.326], [-0.266, 1.176, 16.504], [-0.204, 8.194, 16.61], [-3.981, 7.221, 16.59], [-8.042, 6.137, 16.566], [0.552, 5.778, 17.622], [-7.245, 10.624, 17.665], [-3.386, 4.804, 17.673], [-7.234, 3.845, 17.805], [-6.433, 8.275, 18.833], [-2.59, 2.449, 18.964], [1.331, 3.432, 18.981], [-0.072, 8.034, 19.321], [-3.986, 7.064, 19.319], [-0.142, 1.157, 19.23], [-7.976, 6.099, 19.277], [-2.526, 9.324, 19.053], [2.384, 6.705, 19.436], [-1.532, 5.738, 19.439], [-9.445, 3.813, 19.504], [-5.453, 4.804, 19.53], [-0.785, 3.449, 20.782], [-4.725, 2.49, 20.84], [-8.632, 8.363, 20.763], [-4.734, 9.351, 20.771], [0.001, 8.02, 22.057], [-3.952, 7.046, 22.064], [0.025, 1.127, 22.009], [-7.83, 6.049, 22.033], [-1.456, 5.773, 22.252], [-5.362, 4.764, 22.364], [2.506, 6.721, 22.248], [-9.301, 3.757, 22.292], [1.014, 4.476, 22.516], [-2.896, 3.487, 22.546], [-6.837, 9.35, 22.552], [-6.859, 2.518, 22.634], [-2.117, 1.13, 23.774], [-2.184, 8.061, 23.811], [-9.947, 6.074, 23.758], [-6.06, 7.052, 23.848], [-1.395, 5.721, 25.018], [-5.278, 4.763, 25.152], [2.587, 6.68, 25.042], [-9.198, 3.747, 25.088], [-2.848, 3.452, 25.272], [-6.71, 2.453, 25.482], [1.07, 4.43, 25.248], [-6.725, 9.331, 25.333], [-0.308, 2.108, 25.49], [-0.345, 9.048, 25.574], [-8.252, 7.119, 25.597], [-4.251, 8.045, 25.65]]}}, {"contact_face": "(10-11)", "contact_strains_percent": [0.8, -6.8], "area_angstrom2": 77.2, "formula": "As25Ga47P20Pd26Sb24", "electron_barrier_eV": 1.17, "hole_barrier_eV": 0.64, "interface_energy_J_per_m2": 0.7, "rough_electron_barriers_at_the_semiconductors_upper_and_lower_faces_from_the_field_in_its_middle_eV": [1.24, 1.1], "k_mesh": [4, 4, 1], "largest_force_eV_per_angstrom": 0.057, "relaxation_settled": true, "thickest_mixed_layer_angstrom": 0.2, "contact_atoms": 50, "contact_atoms_over_3.6_angstrom_from_the_semiconductors": 29, "structure_from_the_learned_potential": {"lattice_angstrom": [[-7.861, 3.931, 0.0], [-3.93, -7.861, 0.0], [2.43, -4.845, 39.045]], "species": ["Pd", "Pd", "Pd", "Sb", "Sb", "Sb", "Pd", "Pd", "Pd", "Sb", "Sb", "Sb", "Pd", "Pd", "Ga", "Ga", "Ga", "Ga", "As", "As", "As", "As", "As", "Ga", "Ga", "Ga", "Ga", "Ga", "P", "P", "P", "P", "P", "Ga", "Ga", "Ga", "Ga", "Ga", "As", "As", "As", "As", "As", "Ga", "Ga", "Ga", "Ga", "Ga", "P", "P", "P", "P", "P", "Ga", "Ga", "Ga", "Ga", "Ga", "As", "As", "As", "As", "As", "Ga", "Ga", "Ga", "Ga", "Ga", "P", "P", "P", "P", "P", "Ga", "Ga", "Ga", "Ga", "Ga", "As", "As", "As", "As", "As", "Ga", "Ga", "Ga", "Ga", "Ga", "P", "P", "P", "P", "P", "Ga", "Ga", "Ga", "Ga", "Ga", "As", "As", "As", "As", "As", "Ga", "Ga", "Pd", "Ga", "Pd", "Pd", "Sb", "Sb", "Sb", "Pd", "Sb", "Pd", "Pd", "Sb", "Sb", "Pd", "Pd", "Pd", "Sb", "Sb", "Sb", "Pd", "Pd", "Pd", "Sb", "Sb", "Sb", "Pd", "Pd", "Pd", "Sb", "Sb", "Sb", "Pd", "Pd", "Pd", "Sb", "Sb", "Sb"], "cartesian_positions_angstrom": [[-8.341, 0.184, -15.098], [-4.476, 1.504, -14.978], [-4.558, -5.047, -15.025], [-1.298, -1.518, -13.863], [-5.216, -2.977, -13.477], [-9.148, -4.254, -13.48], [-7.655, -2.018, -13.564], [-3.819, -0.674, -13.474], [-3.773, -7.221, -13.458], [-10.156, -1.009, -13.402], [-6.312, -6.153, -13.188], [-6.323, 0.391, -13.098], [-2.676, -2.816, -11.95], [-7.129, -4.052, -11.552], [-8.311, 0.02, -11.156], [-11.766, -3.93, -11.149], [-4.066, -0.058, -11.107], [-4.67, -3.999, -10.879], [-7.826, -2.11, -9.97], [-7.803, -5.815, -9.881], [-7.856, 1.966, -9.725], [-3.966, -5.959, -9.654], [-3.911, -1.982, -9.627], [-9.727, -2.005, -8.378], [-5.82, 2.007, -8.352], [-6.008, -1.928, -8.314], [-5.956, -5.948, -8.264], [-1.92, -1.96, -8.216], [-9.816, -3.924, -6.97], [-1.942, -3.977, -6.977], [-5.915, -3.926, -6.975], [-5.896, 0.035, -6.981], [-1.977, -0.007, -6.907], [-7.861, -3.931, -5.61], [-7.861, 0.0, -5.61], [-3.93, -3.931, -5.61], [-3.93, 0.0, -5.61], [0.0, 0.0, -5.61], [-7.861, -1.965, -4.171], [-7.861, 1.965, -4.171], [-3.93, -1.965, -4.171], [-3.93, 1.965, -4.171], [-3.93, -5.896, -4.171], [-9.826, -1.965, -2.731], [-1.965, -1.965, -2.731], [-5.896, -1.965, -2.731], [-5.896, 1.965, -2.731], [-5.896, -5.896, -2.731], [-9.826, -3.931, -1.39], [-1.965, -3.931, -1.39], [-5.896, -3.931, -1.39], [-5.896, 0.0, -1.39], [-1.965, 0.0, -1.39], [-7.861, -3.931, -0.048], [-7.861, 0.0, -0.048], [-3.93, -3.931, -0.048], [-3.93, 0.0, -0.048], [0.0, 0.0, -0.048], [-7.861, -1.965, 1.39], [-7.861, 1.965, 1.39], [-3.93, -1.965, 1.39], [-3.93, 1.965, 1.39], [-3.93, -5.896, 1.39], [-9.826, -1.965, 2.83], [-1.965, -1.965, 2.83], [-5.896, -1.965, 2.83], [-5.896, 1.965, 2.83], [-5.896, -5.896, 2.83], [-9.826, -3.931, 4.172], [-1.965, -3.931, 4.172], [-5.896, -3.931, 4.172], [-5.896, 0.0, 4.172], [-1.965, 0.0, 4.172], [-7.861, -3.931, 5.513], [-7.861, 0.0, 5.513], [-3.93, -3.931, 5.513], [-3.93, 0.0, 5.513], [0.0, 0.0, 5.513], [-7.868, -1.964, 6.942], [-7.855, 1.964, 6.944], [-3.924, -1.961, 6.953], [-3.937, 1.959, 6.948], [-3.932, -5.897, 6.951], [-5.906, -1.945, 8.375], [-5.902, -5.912, 8.386], [-1.949, -1.96, 8.392], [-9.827, -1.961, 8.394], [-5.897, 1.951, 8.398], [-5.929, -3.921, 9.668], [-9.896, -3.945, 9.729], [-9.764, 0.011, 9.728], [-1.972, -0.011, 9.768], [-5.857, -0.003, 9.778], [-3.937, -3.913, 10.944], [-7.916, -3.962, 10.993], [-7.8, 0.097, 11.141], [-0.037, -0.036, 11.163], [-3.9, -0.063, 11.179], [-3.939, -5.803, 12.434], [-7.75, -2.021, 12.469], [-7.874, -5.862, 12.527], [-3.907, -2.112, 12.567], [-7.979, 1.979, 12.733], [-9.819, -1.099, 13.641], [-5.883, -5.174, 13.803], [-5.885, -2.579, 13.949], [-5.864, 2.283, 14.061], [-2.073, -2.497, 14.229], [-8.583, -3.231, 14.684], [-3.025, -0.275, 15.767], [-10.954, -3.139, 15.884], [-4.191, -3.398, 15.903], [-5.596, 0.723, 16.056], [-7.013, -1.543, 16.133], [-5.435, -5.81, 16.155], [-9.668, -0.679, 16.14], [-8.121, 1.546, 16.311], [-7.943, -5.1, 16.539], [-4.722, -1.457, 17.669], [-8.892, -2.836, 17.691], [-1.074, -0.212, 17.7], [-5.576, -5.838, 19.042], [-9.621, -0.584, 18.968], [-5.564, 0.621, 19.106], [-4.24, -3.536, 19.417], [-8.063, 1.6, 19.162], [-8.124, -4.919, 19.327], [-6.72, -2.594, 19.467], [-2.707, -1.358, 19.557], [-10.649, -3.956, 19.471], [-3.389, 0.836, 20.875], [-3.44, -5.698, 20.847], [-7.53, -0.473, 20.844], [-4.145, -3.512, 22.21], [-8.17, 1.688, 22.232], [-8.095, -4.854, 22.196], [-2.797, -1.22, 22.577], [-10.605, -3.94, 22.291], [-6.681, -2.564, 22.365], [-5.304, -0.252, 22.64], [-5.208, -6.887, 22.694], [-9.214, -1.657, 22.727]]}, "structure_relaxed_in_r2scan": {"lattice_angstrom": [[-7.861, 3.931, 0.0], [-3.93, -7.861, 0.0], [2.513, -4.871, 38.987]], "species": ["Pd", "Pd", "Pd", "Sb", "Sb", "Sb", "Pd", "Pd", "Pd", "Sb", "Sb", "Sb", "Pd", "Pd", "Ga", "Ga", "Ga", "Ga", "As", "As", "As", "As", "As", "Ga", "Ga", "Ga", "Ga", "Ga", "P", "P", "P", "P", "P", "Ga", "Ga", "Ga", "Ga", "Ga", "As", "As", "As", "As", "As", "Ga", "Ga", "Ga", "Ga", "Ga", "P", "P", "P", "P", "P", "Ga", "Ga", "Ga", "Ga", "Ga", "As", "As", "As", "As", "As", "Ga", "Ga", "Ga", "Ga", "Ga", "P", "P", "P", "P", "P", "Ga", "Ga", "Ga", "Ga", "Ga", "As", "As", "As", "As", "As", "Ga", "Ga", "Ga", "Ga", "Ga", "P", "P", "P", "P", "P", "Ga", "Ga", "Ga", "Ga", "Ga", "As", "As", "As", "As", "As", "Ga", "Ga", "Pd", "Ga", "Pd", "Pd", "Sb", "Sb", "Sb", "Pd", "Sb", "Pd", "Pd", "Sb", "Sb", "Pd", "Pd", "Pd", "Sb", "Sb", "Sb", "Pd", "Pd", "Pd", "Sb", "Sb", "Sb", "Pd", "Pd", "Pd", "Sb", "Sb", "Sb", "Pd", "Pd", "Pd", "Sb", "Sb", "Sb"], "cartesian_positions_angstrom": [[-8.408, 0.206, -15.12], [-4.517, 1.466, -14.947], [-4.61, -5.042, -15.01], [-1.365, -1.557, -13.856], [-5.268, -3.035, -13.409], [-9.207, -4.386, -13.293], [-7.74, -2.195, -13.789], [-3.921, -0.73, -13.461], [-3.798, -7.279, -13.565], [-10.184, -1.066, -13.422], [-6.344, -6.177, -13.16], [-6.459, 0.246, -13.212], [-2.68, -2.878, -11.964], [-7.103, -4.043, -11.514], [-8.296, 0.083, -11.14], [-11.788, -3.871, -11.202], [-3.921, -0.056, -11.099], [-4.663, -3.983, -10.823], [-7.825, -2.072, -9.966], [-7.819, -5.804, -9.852], [-7.843, 2.034, -9.725], [-3.952, -5.946, -9.631], [-3.898, -1.964, -9.608], [-9.702, -1.993, -8.364], [-5.83, 2.012, -8.33], [-6.016, -1.919, -8.311], [-5.961, -5.949, -8.258], [-1.904, -1.952, -8.216], [-9.815, -3.915, -6.956], [-1.937, -3.963, -6.971], [-5.911, -3.923, -6.974], [-5.893, 0.038, -6.968], [-1.973, -0.006, -6.901], [-7.861, -3.931, -5.61], [-7.861, 0.0, -5.61], [-3.93, -3.931, -5.61], [-3.93, 0.0, -5.61], [0.0, 0.0, -5.61], [-7.861, -1.965, -4.171], [-7.861, 1.965, -4.171], [-3.93, -1.965, -4.171], [-3.93, 1.965, -4.171], [-3.93, -5.896, -4.171], [-9.826, -1.965, -2.731], [-1.965, -1.965, -2.731], [-5.896, -1.965, -2.731], [-5.896, 1.965, -2.731], [-5.896, -5.896, -2.731], [-9.826, -3.931, -1.39], [-1.965, -3.931, -1.39], [-5.896, -3.931, -1.39], [-5.896, 0.0, -1.39], [-1.965, 0.0, -1.39], [-7.861, -3.931, -0.048], [-7.861, 0.0, -0.048], [-3.93, -3.931, -0.048], [-3.93, 0.0, -0.048], [0.0, 0.0, -0.048], [-7.861, -1.965, 1.39], [-7.861, 1.965, 1.39], [-3.93, -1.965, 1.39], [-3.93, 1.965, 1.39], [-3.93, -5.896, 1.39], [-9.826, -1.965, 2.83], [-1.965, -1.965, 2.83], [-5.896, -1.965, 2.83], [-5.896, 1.965, 2.83], [-5.896, -5.896, 2.83], [-9.826, -3.931, 4.172], [-1.965, -3.931, 4.172], [-5.896, -3.931, 4.172], [-5.896, 0.0, 4.172], [-1.965, 0.0, 4.172], [-7.861, -3.931, 5.513], [-7.861, 0.0, 5.513], [-3.93, -3.931, 5.513], [-3.93, 0.0, 5.513], [0.0, 0.0, 5.513], [-7.873, -1.964, 6.945], [-7.852, 1.96, 6.944], [-3.924, -1.963, 6.956], [-3.934, 1.955, 6.952], [-3.927, -5.9, 6.955], [-5.908, -1.951, 8.374], [-5.898, -5.935, 8.388], [-1.945, -1.972, 8.392], [-9.826, -1.974, 8.406], [-5.896, 1.933, 8.398], [-5.932, -3.936, 9.653], [-9.891, -3.967, 9.728], [-9.764, 0.003, 9.733], [-1.964, -0.031, 9.773], [-5.863, -0.02, 9.781], [-3.949, -3.91, 10.924], [-7.905, -3.981, 10.978], [-7.806, 0.074, 11.16], [-0.026, -0.082, 11.165], [-3.903, -0.085, 11.172], [-3.918, -5.82, 12.387], [-7.802, -2.06, 12.462], [-7.83, -5.883, 12.508], [-3.906, -2.127, 12.563], [-7.929, 1.962, 12.751], [-9.852, -1.093, 13.663], [-5.83, -5.264, 13.797], [-5.904, -2.636, 13.901], [-5.798, 2.253, 14.053], [-2.058, -2.491, 14.228], [-8.634, -3.224, 14.686], [-3.05, -0.254, 15.758], [-11.0, -3.121, 15.853], [-4.217, -3.36, 15.88], [-5.601, 0.768, 16.109], [-7.027, -1.495, 16.052], [-5.446, -5.755, 16.197], [-9.709, -0.64, 16.168], [-8.136, 1.61, 16.31], [-7.948, -5.047, 16.545], [-4.829, -1.46, 17.655], [-8.886, -2.819, 17.642], [-1.074, -0.172, 17.688], [-5.571, -5.793, 19.089], [-9.625, -0.559, 18.947], [-5.598, 0.664, 19.106], [-4.254, -3.477, 19.48], [-8.107, 1.671, 19.244], [-8.131, -4.876, 19.404], [-6.751, -2.556, 19.385], [-2.76, -1.296, 19.41], [-10.648, -3.896, 19.4], [-3.402, 0.771, 20.866], [-3.368, -5.668, 20.833], [-7.577, -0.461, 20.823], [-4.076, -3.458, 22.228], [-8.218, 1.716, 22.241], [-8.101, -4.868, 22.202], [-2.845, -1.096, 22.92], [-10.624, -3.934, 22.308], [-6.631, -2.57, 22.261], [-5.345, -0.221, 22.512], [-5.216, -6.828, 22.515], [-9.172, -1.684, 22.684]]}}], "notes_on_the_results": {"notes": ["in 1 of its 4 cells the two crystals have mixed, so the interface isn't abrupt: the barrier there is that of the mixed layer found, and not of the contact's own crystal and face, and the interface energy includes the heat of that reaction, as far as this thin cell and short search let it go", "the search could add or remove atoms at the chemical potentials given, as if from a reservoir, and the interface energy includes what that gained; had the two crystals been their only source, with pure elements left over or the alloy's proportions shifted, the same cells would give 1.17 J/m², or less if those elements reacted in turn", "along (001) this ordered alloy is a stack of pure planes, and the search tried only three of each face's four endings, so which parent compound's layer meets the contact, and a surplus of up to a plane, may come from that limit or from only a slight preference"]}, "run_times": ["structure search with the learned potential PET-MAD, 4 runs (142 to 211 atoms): 908 to 1,094 s each on 16 vCPUs (AMD EPYC).", "r²SCAN relaxation in our DFT code, 2 runs (188 to 211 atoms): 258 to 269 s each on 60 vCPUs (Intel Xeon).", "r²SCAN single point in our DFT code (188 atoms): 668 s on 60 vCPUs (Intel Xeon).", "r²SCAN relaxation in our DFT code, 2 runs (142 to 176 atoms): 247 to 415 s each on 16 vCPUs (AMD EPYC).", "r²SCAN single point in our DFT code, 3 runs (142 to 211 atoms): 161 to 375 s each on 60 vCPUs (Intel Xeon)."]}